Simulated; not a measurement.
{"formula": "NiCoMnSe3", "space_group": "P2_1/m", "property": "band gap", "method": {"name": "HSE06, without phonons or spin–orbit coupling", "program": "dft", "known_error": "In our tests HSE06 left no gap in two magnets that are measured to have one of about 1 eV or more."}, "notes": ["The calculation keeps the crystal's symmetry, so it could miss a gap that needs orbitals or charges to order, or atoms to pair.", "The remaining notes are on the crystal's structure and ground state.", "Without a U, r²SCAN+rVV10 can turn an insulating sulfide or selenide with moments into a metal, as r²SCAN did GaV₄S₈ in our tests, though most such metals had no gap in HSE06 either.", "r²SCAN+rVV10 can give a metal moments that are too large, or that the real one lacks, and can choose the wrong order."], "caution": "Some of these results are doubtful; see the notes after them.", "structure": {"cell": {"a": 6.816, "b": 3.59, "c": 9.54, "beta": 102.09}, "sites": [["Ni", "2e", 0.0511, 0.25, 0.4222], ["Co", "2e", 0.596, 0.25, 0.0841], ["Mn", "2e", 0.2249, 0.25, 0.7018], ["Se", "2e", 0.5762, 0.25, 0.8335], ["Se", "2e", 0.7292, 0.25, 0.4985], ["Se", "2e", 0.941, 0.25, 0.1723]], "relaxed_in": "r²SCAN+rVV10", "starting_structure": "a calculated one from the Open Quantum Materials Database"}, "values": {"band_gap_eV": 0.0}, "ground_state": {"method": "r²SCAN+rVV10", "program": "dft", "energy_above_hull_meV_per_atom": 109, "band_gap_eV": 0.0, "magnetic_order": "antiferromagnetic"}, "notes_on_the_results": {"notes": ["HSE06's state is the lower of two that were found with the d or f orbitals filled differently, by 21 meV per atom."]}, "run_times": {"this_property": ["HSE06 single point with band energies, 2 runs (24 atoms, 42 k-points, bands at 11 k-points, spin-polarised): 63 to 82 min each on 32 vCPUs (AMD EPYC).", "PBEsol+U single point, 4 runs (24 atoms, 8 k-points, spin-polarised): 21 to 78 s each on 4 vCPUs (AMD EPYC), summing to 2.9 min.", "PBEsol+U search for the lowest filling of the orbitals (24 atoms, 8 k-points, spin-polarised, light settings): 7.3 min on 16 vCPUs (AMD EPYC).", "PBEsol+U single point, 2 runs (24 atoms, 8 k-points, spin-polarised): 57 s to 2.3 min each on 4 vCPUs (AMD EPYC).", "PBEsol+U single point (24 atoms, 8 k-points, spin-polarised): 2.2 min on 16 vCPUs (AMD EPYC).", "Together these used 80 vCPU-hours."]}}